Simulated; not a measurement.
{"formula": "CuGa(SO4)2", "space_group": "C2/m", "property": "Seebeck coefficient against doping and temperature", "of": {"carriers": "electrons"}, "method": {"name": "Boltzmann equation at a constant relaxation time, on HSE06's bands with spin–orbit coupling, as our own script fitted them to its levels and r²SCAN's", "program": "The DFT code and BoltzTraP2 26.3.1", "known_error": "In our only tests with gaps over 1 eV in r²SCAN, on three oxides and TiCoSb, whose gaps reach 2.2 eV, it fell short of all 14 measured coefficients, typically by a third."}, "notes": ["BoltzTraP2 interpolated the bands from 174 k-points that symmetry leaves distinct, and misses further points near the edges by about 1 meV.", "Each mass is that of one parabolic band with as many electrons and the same conductivity or Seebeck coefficient.", "The values without an axis are for grains of all orientations side by side. In so low a symmetry the axes are the conductivity's principal ones, which are found anew at each doping and temperature.", "While one sign of carrier conducts, the coefficient depends on how the relaxation time changes with energy, and not on its length. The second set of values has scattering in proportion to the density of states, which in doped crystals missed measurements by more, nearly always falling short, and sometimes had the wrong sign.", "Doping only moves the Fermi level in the static crystal's bands, which is crude at 10²¹ per cm³. Phonon drag and polarons are left out, and whether the crystal can be so doped or so heated isn't calculated.", "The remaining notes are on the crystal's structure and ground state.", "r²SCAN binds monovalent Cu in oxides too weakly against divalent Cu and the metal, by about 0.1 eV for each Cu atom in our test against measurement. So it makes Cu₂O unstable against CuO and Cu, though the real one is stable.", "r²SCAN puts Cu's and Ag's filled d levels too high, so such a compound's gap is typically 0.8 to 1.5 eV too narrow, and can close."], "caution": "Some of these results are doubtful; see the notes after them.", "values": {"net_doping_per_cm3": [1e+18, 1e+19, 1e+20, 1e+21], "seebeck_coefficient_microvolt_per_K": {"300 K": [-417, -225, -75, null], "600 K": [-507, -311, -134, null], "900 K": [-562, -365, -180, null]}, "seebeck_coefficient_with_scattering_by_density_of_states_microvolt_per_K": {"300 K": [-368, -182, -49, null], "600 K": [-458, -264, -95, null], "900 K": [-508, -312, -129, null]}, "seebeck_coefficient_by_axis_microvolt_per_K": {"best conducting": {"300 K": [-418, -226, -76, null], "600 K": [-509, -313, -136, null], "900 K": [-566, -370, -186, null]}, "second": {"300 K": [-416, -225, -74, null], "600 K": [-505, -309, -132, null], "900 K": [-559, -362, -176, null]}, "third": {"300 K": [-418, -226, -74, null], "600 K": [-506, -310, -132, null], "900 K": [-558, -361, -175, null]}}, "conductivity_over_relaxation_time_1e18_per_ohm_m_s": {"300 K": [0.052, 0.52, 5.0, null], "600 K": [0.051, 0.51, 4.9, null], "900 K": [0.049, 0.49, 4.8, null]}, "conductivity_over_relaxation_time_by_axis_1e18_per_ohm_m_s": {"best conducting": {"300 K": [0.065, 0.65, 6.4, null], "600 K": [0.064, 0.64, 6.3, null], "900 K": [0.063, 0.63, 6.2, null]}, "second": {"300 K": [0.058, 0.57, 5.5, null], "600 K": [0.056, 0.56, 5.3, null], "900 K": [0.053, 0.53, 5.1, null]}, "third": {"300 K": [0.034, 0.34, 3.2, null], "600 K": [0.033, 0.33, 3.2, null], "900 K": [0.031, 0.31, 3.0, null]}}, "fermi_level_above_the_conduction_band_bottom_eV": {"300 K": [-0.06, 0.01, 0.13, null], "600 K": [-0.17, -0.05, 0.12, null], "900 K": [-0.31, -0.13, 0.09, null]}, "conductivity_mass_in_electron_masses": {"300 K": [0.54, 0.54, 0.56, null], "600 K": [0.55, 0.56, 0.57, null], "900 K": [0.57, 0.57, 0.59, null]}, "seebeck_mass_in_electron_masses": {"300 K": [0.55, 0.55, 0.55, null], "600 K": [0.56, 0.56, 0.56, null], "900 K": [0.57, 0.57, 0.58, null]}, "highest_power_factor_over_relaxation_time_1e10_W_per_m_K2_s": {"300 K": 3.2, "600 K": 8.9, "900 K": 18}, "doping_at_that_power_factor_per_cm3": {"300 K": 4e+19, "600 K": 1e+20, "900 K": 9e+20}, "seebeck_coefficient_at_that_power_factor_microvolt_per_K": {"300 K": -130, "600 K": -132, "900 K": -71}, "with_a_coefficient_of_at_least_100_microvolt_per_K": {"highest_power_factor_over_relaxation_time_1e10_W_per_m_K2_s": {"900 K": 17}, "doping_at_that_power_factor_per_cm3": {"900 K": 4e+20}, "seebeck_coefficient_at_that_power_factor_microvolt_per_K": {"900 K": -101}}, "gap_of_these_bands_eV": 3.72}, "structure": {"cell": {"a": 8.051, "b": 5.131, "c": 7.43, "beta": 99.29}, "sites": [["Cu", "2a", 0, 0, 0], ["Ga", "2c", 0, 0, 0.5], ["S", "4i", 0.3256, 0, 0.2922], ["O", "4i", 0.2254, 0, 0.1109], ["O", "4i", 0.226, 0, 0.4422], ["O", "8j", 0.064, 0.2655, 0.6899]], "relaxed_in": "r²SCAN", "starting_structure": "a calculated one, made by putting other elements into a structure from the Materials Project or the Crystallography Open Database and relaxing it with the learned potential PET-OMat"}, "ground_state": {"method": "r²SCAN", "program": "dft", "energy_above_hull_meV_per_atom": 41, "magnetic_order": "none"}, "notes_on_the_results": {"notes": ["The bands are r²SCAN's, corrected by a fit to HSE06's own levels at 48 k-points. Near the edges the fit misses a point that is left out of it by about 2 meV, on average.", "The bands have a gap of 3.72 eV, against a gap of 2.14 eV in r²SCAN with spin–orbit coupling.", "Within 0.3 eV of their bottom, the conduction bands have minima at Γ (one valley).", "A null Seebeck coefficient at one doping is where the Fermi level would lie over 0.5 eV beyond the gap, which wasn't calculated.", "The highest power factor is sought among the dopings of 10¹⁷ to 10²¹ per cm³ that give the coefficient the carriers' own sign, and leave the Fermi level within 0.5 eV of the gap. At 900 K it is still rising at one of those limits. At 900 K its coefficient is under 100 μV/K in size, so the carriers' own conduction of heat would leave a poor thermoelectric."]}, "run_times": {"this_property": ["r²SCAN+SOC single point with band energies, 4 runs (12 atoms, 64 k-points): from 15 s (bands at 12 k-points) to 29 s (bands at 78 k-points) on 16 vCPUs (Intel Xeon), summing to 83 s.", "Gaussian-process model of a hybrid's correction to the bands, 3 runs: 1 s each on 4 vCPUs (Intel Xeon), summing to 3 s.", "HSE06+SOC single point with band energies, 2 runs (12 atoms, 30 k-points, light settings): 45 s (bands at 20 k-points) and 71 s (bands at 16 k-points) on 16 vCPUs (Intel Xeon).", "BoltzTraP2, band interpolation and Boltzmann transport (12 atoms, 6 bands, 174 irreducible k-points): 5 s on 4 vCPUs (Intel Xeon).", "BoltzTraP2, band interpolation and search for valleys (12 atoms, 6 bands, 174 irreducible k-points): 2 s on 4 vCPUs (Intel Xeon).", "Together these used 54 vCPU-minutes."]}}